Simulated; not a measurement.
{"formula": "La3AlSn", "space_group": "C2/m", "property": "orbital make-up of the electronic states", "method": {"name": "r²SCAN, with Löwdin's projections of the states", "program": "our DFT code", "known_error": "In our tests on 61 crystals, our DFT code and VASP agreed within 0.05 eV on a centre and 1 point on a share nine times in ten, but another choice of orbitals often changes a share by 10 to 60% of itself, and typically moves a centre by 0.1 eV, or by 0.3 for an early metal's d and 0.7 for a metal's p."}, "notes": ["Our DFT code projects the states on free atoms' orbitals, made orthogonal by Löwdin's method, and our own script averages over energy, so counts and shares are approximate.", "A shell's centre is the mean energy of the middle 80% of its filled states, over all its element's atoms, and its marks are the means around their 10% and 90% points. Its count includes its share of the bonds, so a formally empty shell has one too.", "Energies are from the Fermi level, and states are counted down to −12 eV, or −17 for La 5d, Al 3p, Sn 5s and Sn 5p. A shell may have gaps between its marks, so its centre is a mean and needn't be a level. Weight in a distant band can pull a mark far out, and the centre too.", "Densities of states are of both spins, and are converged to about 5%, except beside narrow peaks and in dips. Those at the Fermi level are averaged over about 0.1 eV, so beside a steep edge they take in its tail.", "The rest of the states lies in shells that aren't named, such as most elements' outer s, or in no orbital, as between the atoms. Most metals' empty p shells aren't projected on, so their neighbours' counts and shares take in part of that weight.", "The d shell of La is wide enough to take in part of the neighbours' states, so its weight in the filled states and at the Fermi level can be too high.", "The f shell of La is empty in the free atom, so its count is mixed in from other states, and its weight in the filled states and at the Fermi level depends much on the projection.", "These states are calculated without spin–orbit coupling, which would split Sn 5p.", "The remaining notes are on the crystal's structure and ground state.", "r²SCAN can give a metal moments that are too large, or that the real one lacks, and can choose the wrong order."], "caution": "The crystal's structure or ground state is in some doubt; see the notes after the results.", "values": {"filled_shells": {"La 5d": {"electrons_per_atom": 2.1, "centre_eV": -1.29, "lower_mark_eV": -4.4, "upper_mark_eV": -0.3}, "La 4f": {"electrons_per_atom": 0.1, "centre_eV": -0.93, "lower_mark_eV": -2.9, "upper_mark_eV": -0.2}, "Al 3p": {"electrons_per_atom": 2.2, "centre_eV": -1.51, "lower_mark_eV": -4.3, "upper_mark_eV": -0.4}, "Sn 5s": {"electrons_per_atom": 1.4, "centre_eV": -6.89, "lower_mark_eV": -7.3, "upper_mark_eV": -6.1}, "Sn 5p": {"electrons_per_atom": 2.9, "centre_eV": -1.53, "lower_mark_eV": -2.5, "upper_mark_eV": -0.6}}, "states_at_the_fermi_level_per_eV_per_atom": 0.55, "mean_states_per_eV_per_atom_in_ranges_from_the_fermi_level": {"−1.5 to 0 eV": 1.04, "−0.3 to 0 eV": 0.59, "0 to 0.3 eV": 0.86, "0 to 1.5 eV": 1.11}, "shares_at_the_fermi_level_percent": {"La 5d": 69, "Al 3p": 8, "Sn 5p": 7, "La 4f": 6, "the rest": 9}, "states_at_the_fermi_level_per_eV_per_atom_of_its_element": {"La 5d": 0.64, "La 4f": 0.057, "Al 3p": 0.23, "Sn 5s": 0.01, "Sn 5p": 0.21}}, "structure": {"cell": {"a": 16.828, "b": 4.371, "c": 9.03, "beta": 95.67}, "sites": [["La", "4i", 0.0472, 0, 0.1741], ["La", "4i", 0.2382, 0, 0.8125], ["La", "4i", 0.4051, 0, 0.4456], ["Al", "4i", 0.2136, 0, 0.4342], ["Sn", "4i", 0.3931, 0, 0.0768]], "relaxed_in": "r²SCAN", "starting_structure": "a calculated one from the Alexandria database"}, "ground_state": {"method": "r²SCAN", "program": "our DFT code", "energy_above_hull_meV_per_atom": 78, "magnetic_order": "ferromagnetic", "kind_of_order_is_decided_in_this_method": false}, "notes_on_the_results": {"notes": ["Within 1.5 eV of the Fermi level the density of states, per eV and atom and averaged over about 0.1 eV, is highest (2.08) at the upper end of that range. Within 1.5 eV of the Fermi level it is lowest (0.48) at −0.10 eV.", "The remaining notes are on the crystal's structure and ground state.", "The magnetic order is undecided, since the lowest states are too close to rank with confidence."]}, "run_times": {"this_property": ["Our DFT code, r²SCAN single point with density of states (10 atoms, 324 k-points, 2,048-point k-mesh for the density of states, spin-polarised): 9.9 min on 16 vCPUs (AMD EPYC)."]}}